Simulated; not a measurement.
{"formula": "EuCuBi", "space_group": "P6_3/mmc", "property": "magnetic moments under pressure", "method": {"name": "r²SCAN+rVV10, from cells of slightly less and more volume with the shape and atoms relaxed, at 0 K", "program": "dft", "known_error": "In our tests of r²SCAN on three strongly magnetic metals, the net moment's fall with pressure was within 12% of the measured one in two of them, but three times too small in YFe₂, and in 29 crystals whose d ln m/d ln V was 1 or more, another meta-GGA found no magnetic order in half, and typically differed by a factor of two in the rest."}, "notes": ["The values leave out spin–orbit coupling.", "The remaining notes are on the crystal's structure and ground state.", "r²SCAN puts Eu's filled 4f levels too high, which narrows the gap of a compound of divalent Eu or closes it, and its volume can be 5% too small."], "caution": "The crystal's structure or ground state is in some doubt; see the notes after the results.", "structure": {"cell": {"a": 4.582, "c": 8.431}, "sites": [["Eu", "2a", 0, 0, 0], ["Cu", "2c", "1/3", "2/3", 0.25], ["Bi", "2d", "1/3", "2/3", 0.75]], "relaxed_in": "r²SCAN+rVV10", "starting_structure": "a calculated one from the Materials Project"}, "values": {"log_moment_slope_with_log_volume": 0.01, "hydrostatic_bulk_modulus_GPa": 46.9}, "ground_state": {"method": "r²SCAN+rVV10", "program": "dft", "energy_above_hull_meV_per_atom": 53, "magnetic_order": "ferromagnetic"}, "notes_on_the_results": {"notes": ["With 2% less and more volume (steps of 0.02 in ln V), and the shape and atoms relaxed, in the same magnetic order, the pressure changes by +0.97 and −0.90 GPa, which is a bulk modulus of 46.9 GPa. Each 1% of volume changes a by 0.17% and c by 0.67%.", "The integral of the spin density's size, which is 2.39 μB per atom, changes by −0.01% when squeezed and by +0.02% when stretched, so d ln m/d ln V is 0.01. The net moment doesn't change.", "The remaining notes are on the crystal's structure and ground state.", "Spin–orbit coupling takes the ground state's density of states at the Fermi level from 0.17 to 0.32 per eV per atom.", "r²SCAN+rVV10 can choose the wrong magnetic order in a metal."]}, "run_times": {"this_property": ["r²SCAN+rVV10 relaxation in a fixed cell, 5 runs (6 atoms, 726 k-points, spin-polarised, 1 step): 10 to 13 s each on 16 vCPUs (AMD EPYC), summing to 58 s."]}}